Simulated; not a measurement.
{"material": "amorphous In₄₂Si₃₀Mg₁₄Zn₁₄ oxide", "nominal_atomic_percent": {"In": 16.73, "Mg": 5.58, "O": 60.16, "Si": 11.95, "Zn": 5.58}, "how_its_cells_were_made": "The learned potential PET-MAD-S 1.6 cooled 6 melts of about 100 atoms (starting temperature 3400 to 3800 K) at 75 to 85 K/ps, with its pressure corrected to DFT's, to 45% of their starting temperature, and then to 300 K in a few ps. VASP, in r²SCAN+rVV10 without spin, then relaxed each glass's atoms and volume at 0 K. Springs kept the hot anions from pairing. So fast a quench leaves more disorder than a real glass has, and the composition may really crystallise or unmix.", "cell": "Number 3 of 6. One cell's values scatter about the glass's.", "atoms_in_the_cell": {"In": 16, "Mg": 6, "O": 60, "Si": 12, "Zn": 6}, "structure": {"method": "A learned potential's quench, last relaxed in r²SCAN+rVV10 by our DFT code.", "cubic_cell_side_angstrom": 10.928, "positions_angstrom": {"In": [[8.39, 7.17, 3.0], [5.59, 5.11, 1.01], [10.56, 8.03, 0.06], [6.17, 1.65, 9.41], [3.12, 10.88, 3.58], [3.7, 8.4, 5.3], [0.48, 3.44, 6.41], [7.5, 2.35, 1.88], [9.94, 1.99, 3.97], [1.92, 10.64, 0.51], [8.67, 5.37, 10.88], [0.44, 4.6, 9.4], [5.53, 8.43, 2.72], [7.3, 10.78, 4.03], [7.37, 8.57, 6.13], [2.92, 3.01, 2.31]], "Mg": [[4.79, 10.79, 1.12], [2.72, 7.51, 2.06], [4.65, 6.87, 7.63], [9.65, 7.04, 7.79], [8.74, 3.09, 7.73], [7.6, 10.29, 0.49]], "O": [[6.42, 1.12, 0.59], [3.14, 1.08, 1.65], [2.42, 2.87, 6.69], [4.54, 4.19, 2.46], [5.35, 10.59, 3.1], [0.79, 5.47, 7.46], [8.05, 4.5, 9.02], [8.6, 10.52, 2.18], [3.01, 2.06, 4.19], [2.84, 6.68, 8.86], [0.62, 1.55, 0.1], [6.97, 4.91, 5.12], [1.01, 3.55, 1.87], [9.39, 0.17, 8.14], [9.15, 6.97, 1.12], [9.29, 5.54, 3.93], [2.86, 6.87, 6.41], [0.02, 0.26, 3.42], [4.02, 6.6, 0.42], [4.87, 1.96, 6.05], [8.39, 8.62, 8.01], [3.95, 10.53, 5.58], [2.03, 9.27, 4.45], [10.0, 1.61, 6.07], [5.65, 5.23, 7.84], [4.86, 0.24, 8.03], [3.19, 9.44, 1.82], [7.23, 8.64, 4.0], [9.01, 10.09, 5.6], [3.77, 10.57, 10.25], [10.72, 2.87, 8.36], [6.91, 2.49, 7.7], [5.47, 7.81, 6.18], [4.28, 4.27, 5.3], [6.52, 6.11, 10.22], [9.95, 8.64, 3.36], [1.24, 6.57, 2.94], [7.8, 1.86, 3.85], [6.4, 6.48, 2.48], [10.17, 3.84, 10.9], [10.16, 6.4, 9.59], [5.63, 3.65, 10.05], [7.49, 4.24, 1.24], [1.66, 7.5, 0.16], [0.75, 8.02, 7.79], [4.07, 7.23, 3.57], [9.32, 4.27, 6.32], [4.95, 8.52, 8.86], [9.63, 2.26, 1.87], [6.07, 9.13, 0.83], [2.14, 4.84, 10.52], [7.16, 10.68, 9.42], [6.54, 10.71, 6.04], [2.85, 9.54, 7.87], [0.89, 10.27, 9.42], [0.18, 9.68, 1.29], [9.16, 9.49, 10.33], [0.37, 3.48, 4.39], [8.64, 6.79, 6.13], [0.52, 10.43, 6.8]], "Si": [[10.14, 10.07, 2.58], [10.86, 2.76, 0.96], [1.8, 6.73, 7.58], [2.65, 6.36, 10.48], [6.44, 4.78, 9.15], [8.49, 9.93, 8.93], [9.93, 0.06, 6.52], [1.25, 9.62, 7.98], [3.55, 2.85, 5.54], [4.13, 9.91, 8.83], [8.52, 5.33, 5.38], [5.1, 0.38, 6.38]], "Zn": [[0.31, 5.03, 3.32], [0.73, 8.09, 3.9], [0.04, 1.15, 9.22], [5.18, 5.48, 4.0], [5.61, 7.82, 10.51], [6.02, 3.79, 6.42]]}}, "density": {"method": "The volume that VASP's r²SCAN+rVV10 gave after the learned potential's quench.", "known_error": "It was 4% from the measured density (root mean square) in 45 oxide glasses and dense films.", "g_per_cm3": 4.67}, "thermal_conductivity": {"method": "Calculated by the harmonic theory of Allen and Feldman, in r²SCAN+rVV10 without spin, by our plane-wave PAW DFT code. That relaxed the cell's atoms again at its volume, to 0.003 eV/Å, and found its force constants by perturbation theory, at 500 eV and Γ. They were interpolated to 4×4×4 wavevectors, with the long-ranged forces of the Born charges. A mode's diffusivity sums its couplings to the others by the heat flux, and we gave that sum's delta function a Gaussian's standard deviation of 1.2 meV, which is four spacings of the lower half of the modes. The modes have Bose–Einstein statistics, and the structure is frozen at every temperature. Anharmonicity, the long free paths of sound waves, any electrons' heat and a film's interfaces are left out.", "known_error": "It usually reads low, and it failed its check on films. For about 55 bulk oxide glasses at room temperature, it gave a median 0.8 of the measured value, and 0.65 to 1.1 for eight in ten. About a quarter of those were measured as diffusivities, which we multiplied by our own heat capacities. For 19 oxide and nitride films the median was 0.8 too, but that range was 0.5 to 1.6, and it predicted the changes between one laboratory's films no better than assuming none. In–Zn and In–Ga–Zn oxides read 0.45 to 0.75, and no oxide of Hf or Zr could be checked. Other temperatures are nearly unchecked, and the cold values can be much lower still, as Si₃N₄'s was at 100 K.", "at_300_k_w_per_m_k": 0.652, "along_x_y_and_z_at_300_k_w_per_m_k": [0.642, 0.636, 0.677], "by_temperature_w_per_m_k": {"100 K": 0.373, "150 K": 0.488, "200 K": 0.564, "250 K": 0.616, "300 K": 0.652, "400 K": 0.699, "500 K": 0.726, "600 K": 0.743}}, "dielectric_response": {"method": "Perturbation theory in r²SCAN+rVV10 by our DFT code, on a shifted 2×2×2 mesh, with the ions' part from the harmonic modes at Γ. One soft mode can dominate that part in a cell.", "known_error": "These weren't themselves checked against measurements. In 356 oxide cells both constants were a median 2% above those of a method in VASP, whose static constant erred by about 25% against measured oxides. That one was 1.6 to 1.8 times too high for five of nine films with much La or Zr, and only 0.4 to 0.6 of the four highest measured constants, those of Nb₂O₅, SrTa₂O₆, LaLuO₃ and a bismuth borate.", "electronic_dielectric_constant": 3.28, "static_dielectric_constant": 9.23, "mean_born_charges_e": {"In": 3.11, "Mg": 2.03, "O": -1.88, "Si": 3.19, "Zn": 2.09}}, "run_times": ["r²SCAN+rVV10 relaxation, perturbation theory with a field and Allen–Feldman sums in our DFT code (100 atoms): 493 s on 16 vCPUs (AMD EPYC)."]}